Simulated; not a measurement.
{"formula": "Sc3ZrAl2", "space_group": "P4/mmm", "property": "relaxed structure and formation energy", "method": {"name": "r²SCAN", "program": "dft", "known_error": "On alloys and other crystals with few anions or none in our tests, it missed measured formation enthalpies by 0.05 eV per atom and volumes by 1.5% on average. Its competing phases and elements may have used any of our builds. Put on one zero, their energies agreed within 0.13 meV per atom in nine of ten, but about one magnetic run in fifty ended in another state."}, "notes": ["A learned potential took the relaxation's first steps, and DFT finished it. No distortion of lower symmetry was looked for, except any that an order of spins or orbitals brings, so the crystal may be unstable against one.", "The hull is built from a list of measured and predicted phases of these elements, in the same method. Most of those were relaxed by a learned potential and then loosely by DFT, which in a few left the potential's cell as it was.", "In our tests the cohesive energies of 22 transition metals missed by 0.4 eV per atom on average, and a compound carries its elements' errors in proportion.", "The states at the Fermi level are averaged over about 0.1 eV.", "A label such as Sc1 counts that element's sites, in the structure's order.", "The formation energy is relative to hcp Sc (ferromagnetic in r²SCAN, unlike the real metal; the moments lower that metal by about 40 meV per Sc atom), ω-Zr (lower in r²SCAN than its usual form) and fcc Al.", "Our list of phases has no other structure of this formula, so none was compared."], "caution": "Some of these results are doubtful; see the notes after them.", "values": {"formation_energy_eV_per_atom": -0.325, "energy_above_hull_meV_per_atom": 64, "cohesive_energy_eV_per_atom": 4.48, "band_gap_eV": 0.0, "states_at_fermi_level_per_eV_per_atom": 0.66, "unenhanced_sommerfeld_coefficient_mJ_per_K2_per_mol_of_atoms": 1.54, "density_g_per_cm3": 3.72, "volume_Å3_per_atom": 20.84, "magnetic_order": "none", "list_of_orders": [{"order": "spins opposed in all of the Zr–Zr pairs at 3.31 Å and all at 11.39 Å (0.2 μB on Zr)", "energy_meV_per_magnetic_atom": -1.3}, {"order": "spins opposed in all of the Zr–Zr pairs at 3.31 Å and none at 11.39 Å (0.2 μB on Zr)", "energy_meV_per_magnetic_atom": -1.3}, {"order": "no moments", "energy_meV_per_magnetic_atom": 0}], "dimensions_of_bonding": 3, "is_polar": false, "nearest_neighbours_Å": {"Sc–Al": 2.94, "Sc–Zr": 3.17}, "neighbours": {"Sc1": "8 Al at 2.94 Å and 6 Sc (4 at 3.31 and 2 at 3.56 Å)", "Sc2": "4 Al at 2.94 Å, 4 Zr at 3.17 Å and 5 Sc (4 at 3.31 and 1 at 3.56 Å)", "Zr": "8 Sc at 3.17 Å and 4 Zr at 3.31 Å [cuboctahedron]", "Al": "8 Sc at 2.94 Å and 4 Al at 3.31 Å"}, "shortest_distances_of_other_pairs_Å": {"Zr–Al": 3.92}, "lowest_mixture_of_other_formulas": [{"formula": "Sc2Al", "space_group": "P6_3/mmc", "share_of_atoms": 0.375, "formation_energy_eV_per_atom": -0.376, "structure_is_from": "the Materials Project"}, {"formula": "Sc3Al", "space_group": "P6_3/mmc", "share_of_atoms": 0.333, "formation_energy_eV_per_atom": -0.295, "structure_is_from": "the Materials Project"}, {"formula": "Zr4Al3", "space_group": "P6/mmm", "share_of_atoms": 0.292, "formation_energy_eV_per_atom": -0.512, "structure_is_from": "the Materials Project"}], "energy_above_that_mixture_meV_per_atom": 64}, "structure": {"cell": {"a": 3.313, "c": 11.394}, "sites": [["Sc", "1a", 0, 0, 0], ["Sc", "2g", 0, 0, 0.3126], ["Zr", "1d", 0.5, 0.5, 0.5], ["Al", "2h", 0.5, 0.5, 0.1561]], "relaxed_in": "r²SCAN", "before_relaxation": {"source": "a calculated one from the Alexandria database", "space_group": "P4/mmm", "cell": {"a": 3.285, "c": 11.586}, "sites": [["Sc", "1a", 0, 0, 0], ["Sc", "2g", 0, 0, 0.3143], ["Zr", "1d", 0.5, 0.5, 0.5], ["Al", "2h", 0.5, 0.5, 0.1566]]}}, "notes_on_the_results": {"notes": ["This is the lowest state found from eight collinear starts. The list's distances and energies, per Zr, are from rougher runs with fewer k-points, on the structure relaxed from parallel spins. With the two compared states relaxed and with the full k-points, the lowest of them loses its moments."]}, "run_times": {"relaxation_and_ground_state": ["The learned potential PET-MAD, first guess at the structure, which DFT may not use (6 atoms): 14 s on 4 vCPUs (AMD EPYC).", "r²SCAN single point, 12 runs: from 4 s (6 atoms, 256 k-points, light settings) to 30 s (12 atoms, 128 k-points, spin-polarised, light settings) on 4 vCPUs (AMD EPYC), summing to 2.9 min.", "r²SCAN single point, 2 runs (12 atoms, 512 k-points, spin-polarised): 21 to 29 s each on 16 vCPUs (AMD EPYC).", "r²SCAN relaxation (6 atoms, 288 k-points, 6 steps): 15 s on 4 vCPUs (AMD EPYC).", "r²SCAN single point with band energies (6 atoms, 392 k-points, bands at 164 k-points): 16 s on 4 vCPUs (AMD EPYC).", "Together these used 28 vCPU-minutes."]}}